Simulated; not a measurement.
{"material": "amorphous Ge₀.₇Si₀.₃O₂ on Ge₇Sn", "family": "amorphous insulators on silicon, germanium and other cubic channels", "design": {"channel": "Ge7Sn", "host": "Ge", "guest": "Si", "share": 0.3, "nitrogen": 0}, "what": "band alignment of amorphous Ge₀.₇Si₀.₃O₂ and Ge₇Sn(001), as the mean of 10 stacks", "method": "A stack is periodic, with two abrupt interfaces on Ge₇Sn(001), and has no native oxide, interlayer, hydrogen or fixed charge. The insulator has just enough extra anions to take the electrons of the faces' cut bonds. The channel is an unstrained, ordered cell of eight atoms, and not a random alloy. The insulator was melted and quenched between the faces by the learned potential PET-MAD, with every mass set to 25 u, under restraints that keep the channel whole, its back bonds free of anions, the anions apart and the film unpolarised. Then r²SCAN relaxed it for up to about eight steps at one k-point, with the channel's inner planes held, and lined up the two sides by the potentials at their atoms. The insulator's edges are medians over 6 cells of the glass alone, which PET-MAD quenched and r²SCAN relaxed. They are from PBE0 with 1/ε∞ of exact exchange, in one snapshot of PET-MAD's zero-point and 300 K vibrations. The channel's edges are HSE06's at r²SCAN's lattice, with the valence edge raised as spin–orbit coupling raises r²SCAN's. The code is our DFT code, but for the channel's lattice and spin–orbit shift and the glass's ε∞, which are VASP's. The optical permittivity is from r²SCAN in VASP.", "check_against_measurements": {"summary": "This method failed its check, against internal photoemission from one group on 12 channels and photoemission from seven groups on silicon. Between channels, a change in the insulator's conduction edge over the channel's valence edge was 0.68 eV off (root mean square), where 0.5 was allowed and predicting no change gives 0.70. A change of insulator was 0.69 eV off for electrons, against 0.64, and 0.87 for holes, against 0.92. Without silica, both were about twice as far off as predicting no change. Against internal photoemission, the conduction edges of insulators other than silica lay 0.5 eV too low on silicon, on average, and 0.5 eV too high on germanium. Barriers for holes were 0.7 eV too high on average, and Al₂O₃'s and HfO₂'s on silicon 0.9 to 2.3 eV too high. Nine of the alloy channels weren't compared, SiGe among them. The channel's gap, which the barrier for electrons subtracts, is unchecked, as are the density, the permittivity and the bonds.", "properties": {}}, "caveats": ["The potential feels no long-range field, and it sets where the ions near the interface end up, and so the interface's dipole. Melting eight pairs again in r²SCAN moved their mean barriers by up to 0.7 eV, and the standard errors leave that out.", "A stack has a gap if r²SCAN gives it over 0.3 eV at its one k-point. The others are averaged in, and the mean is unsound if they are the majority.", "By our own rule, a cell is partly crystallised if its cations' strongest Bragg peak is over half a perfect crystal's. Glassy ones have 0.15 to 0.4 of it, and some lie between.", "The hybrid's gaps of these glasses can miss those of real films by about 2 eV either way. Silica's is 9.9 eV against a measured 8.9 (Afanas'ev and Stesmans, 2000)."], "caution": "Some of these results are doubtful; see the notes after them.", "percent_of_stacks_with_a_gap": 50.0, "channel_gap_ev": 0.019, "values": {"electron_barrier_ev": 2.435, "hole_barrier_ev": 4.993, "insulator_gap_ev": 7.447, "density_g_cm3": 3.104, "optical_permittivity": 2.358}, "standard_errors_of_sampling": {"electron_barrier_ev": 0.183, "hole_barrier_ev": 0.187, "insulator_gap_ev": 0.169, "density_g_cm3": 0.033, "optical_permittivity": 0.018}, "standard_deviation_between_stacks_ev": 0.499, "with_the_glass_edges_from": {"r2scan": {"electron_barrier_ev": 1.31, "hole_barrier_ev": 2.737}, "hse06": {"electron_barrier_ev": 1.664, "hole_barrier_ev": 3.591}, "dielectric_dependent_pbe0_at_rest": {"electron_barrier_ev": 2.692, "hole_barrier_ev": 5.206}}, "partly_crystallised_but_counted_with_the_rest": {"stacks": "0 of 10", "cells_of_the_glass": "0 of 6"}, "definitions": "The barrier for holes is the channel's valence edge less the insulator's, and that for electrons is the insulator's conduction edge less the channel's. By our own rule, the glass's valence edge passes over one filled level for every 20 anions, which in oxides usually puts it 0.2 to 0.7 eV under the highest, and with nitrogen can put it further. Its conduction edge passes over up to as many empty levels that are spread over fewer than ten atoms.", "notes_on_the_results": {"caveats": ["The channel has next to no gap in this calculation, and any that the real one has would lower the barrier for electrons."]}, "run_times": ["r²SCAN and HSE06 on the channel's crystal in our DFT code (8 atoms): 55 s on 16 vCPUs (Intel Xeon).", "melt, quench and vibrations of the glass with PET-MAD, 6 runs (111 atoms): 1,515 to 1,641 s each on 4 vCPUs (AMD EPYC).", "r²SCAN relaxation of the glass in our DFT code, 6 runs (111 atoms): 100 to 684 s each on 16 vCPUs (AMD EPYC).", "levels of the glass in our DFT code, once with HSE06 and twice with dielectric-dependent PBE0, 6 runs (111 atoms): 326 to 715 s each on 16 vCPUs (AMD EPYC, Intel Xeon).", "melt and quench of the insulator on the channel with PET-MAD, 10 runs (254 atoms): 689 to 1,844 s each on 16 vCPUs (AMD EPYC, Intel Xeon).", "r²SCAN relaxation of the stack in our DFT code, 10 runs (254 atoms): 304 to 1,324 s each on 16 vCPUs (AMD EPYC, Intel Xeon)."]}